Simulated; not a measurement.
{"formula": "Ti4Ni2O", "space_group": "Fd-3m", "property": "dilute substitutional solute", "of": {"solute": "Si"}, "method": {"name": "r²SCAN supercell, relaxed in a fixed cell and corrected for its strain", "program": "dft", "known_error": "In pure non-magnetic metals, plain r²SCAN missed 22 measured heats of solution by 0.13 eV on average and up to 0.5, 32 changes of volume by 0.6 Å³ and up to 3.8, with transition metals' the worst, and 18 bindings with a vacancy by 0.07 eV and up to 0.2, and all three heats at saturation were 0.3 to 0.7 eV too high; no compound was checked; no magnet was checked in this functional."}, "notes": ["One atom of Si took the place of one of Ni or Ti or O in a ferromagnetic supercell of 112 atoms that repeats every 11.3 Å, and the atoms were relaxed in the fixed cell. Each of four unlike sites was calculated.", "An element's sites are numbered in the order in which the structure lists them.", "The remaining notes are on the crystal's structure and ground state.", "r²SCAN can give a metal moments that are too large, or that the real one lacks, and can choose the wrong order."], "caution": "Some of these results are doubtful; see the notes after them.", "structure": {"origin_choice": 2, "cell": {"a": 11.285}, "sites": [["Ti", "16c", 0, 0, 0], ["Ti", "48f", 0.4416, 0.125, 0.125], ["Ni", "32e", 0.207, 0.207, 0.207], ["O", "16d", 0.5, 0.5, 0.5]], "relaxed_in": "r²SCAN", "starting_structure": "a measured one from the Crystallography Open Database"}, "values": {"replaces": "Ni", "heat_of_solution_from_its_element_eV": -1.71, "chemical_potential_of_the_replaced_atom_for_that_heat_from_its_element_eV": -0.94, "heat_of_solution_at_saturation_eV": 0.18, "change_of_volume_Å3_per_solute_atom": 0.2}, "ground_state": {"method": "r²SCAN", "program": "dft", "energy_above_hull_meV_per_atom": 0, "magnetic_order": "ferromagnetic"}, "notes_on_the_results": {"notes": ["Those differ slightly, which adds to the error of any difference between the runs, and can by itself fail a check.", "Its heat of solution on Ni is −1.71 eV, counted from Si (space group Fd-3m), so dissolving it gives off heat. That is for the growth of the host that favours the solute most, with a chemical potential, counted from the element at 0 K, of −0.94 eV for Ni, in equilibrium with solid Ti₃O from the Materials Project and solid Ti₆O from the Materials Project. The heat would be −1.43 eV on Ti1, 0.57 eV on Ti2 and 1.54 eV on O, in the growth that favours each. So those differences needn't be site preferences. The Si prefers the site of Ni to that of Ti1 by 0.74 eV where the host is grown poorest in Ni, the site of Ti1 to that of Ni by 0.21 eV where it is poorest in Ti, and the site of Ni to that of Ti1 by 0.68 eV where it is poorest in O. At saturation the heat on Ni is 0.18 eV, with chemical potentials, counted from the elements at 0 K, of −1.61 eV for Si and −0.67 eV for Ni, in equilibrium with solid TiNiSi from the Materials Project, solid Ti₅Si₃ from the Materials Project and solid Ti₃SiO from Alexandria. That heat depends on how stable solid Ti₃SiO really is, for which only a predicted structure was used. The higher the heat at saturation, the less dissolves.", "With the Si on Ni, relaxing moves the nearest atoms: 6 Ti by 0.05 Å outwards on average; 3 Ni by 0.01 Å inwards. The Si ends 0.07 Å off the site, and as nearest neighbours has 9 Ti at 2.55 to 2.89 Å and 3 Ni at 2.66 Å. By the cell's stress and the host's bulk modulus, each atom of Si would hardly change the crystal's volume, by 0.2 Å³. The Si has next to no moment. It changes the crystal's net moment by −3.71 μB.", "On Ti1 the Si would change the volume by −7.1 Å³, and has 6 Ni at 2.35 Å. On Ti2 it would change the volume by −2.7 Å³, ends 0.57 Å off the site, and has 4 Ni at 2.48 Å, 2 O at 2.59 Å and 6 Ti at 2.62 to 2.91 Å. On O it would change the volume by +14.4 Å³, and has 6 Ti at 2.32 Å.", "No site between the atoms was calculated. Each cell was relaxed again after the Si had been pushed 0.3 Å off its place, so that no symmetry could hold it. That gained no more than 0.02 eV. A lower form may still have been missed. Zero-point motion and the entropy of vibrations are left out."]}, "run_times": {"this_property": ["Choice of a supercell, 2 runs: 1 to 2 s each on 16 vCPUs (Intel Xeon).", "r²SCAN single point (28 atoms, 500 k-points, spin-polarised): 31 s on 16 vCPUs (AMD EPYC).", "r²SCAN single point, 6 runs (spin-polarised): from 29 s (28 atoms, 500 k-points) to 15 min (112 atoms, 5×5×5 k-mesh) on 16 vCPUs (AMD EPYC), summing to 39 min.", "r²SCAN relaxation in a fixed cell, 8 runs (112 atoms, 3×3×3 k-mesh, spin-polarised): from 2.2 min (5 steps) to 9.2 min (8 steps) on 16 vCPUs (AMD EPYC), summing to 37 min.", "r²SCAN relaxation in a fixed cell, 4 runs (112 atoms, 3×3×3 k-mesh, spin-polarised): from 5.7 h (4 steps) to 8.2 h (5 steps) on 16 vCPUs (AMD EPYC), summing to 28 h.", "Together these used 472 vCPU-hours.", "Its runs, timed or not, include those on the perfect crystal, but not any shared ones behind its elements' energies and its competing phases."]}}